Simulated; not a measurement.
{"formula": "La8YIn2", "space_group": "Immm", "property": "relaxed structure and formation energy", "method": {"name": "r²SCAN", "program": "dft", "known_error": "On alloys and other crystals with few anions or none in our tests, it missed measured formation enthalpies by 0.05 eV per atom and volumes by 1.5% on average. Its competing phases and elements may have used any of our builds. Put on one zero, their energies agreed within 0.13 meV per atom in nine of ten, but about one magnetic run in fifty ended in another state."}, "notes": ["DFT took every step of the relaxation. No distortion of lower symmetry was looked for, except any that an order of spins or orbitals brings, so the crystal may be unstable against one.", "The hull is built from a list of measured and predicted phases of these elements, in the same method. Most of those were relaxed by a learned potential and then loosely by DFT, which in a few left the potential's cell as it was.", "In our tests the cohesive energies of 22 transition metals missed by 0.4 eV per atom on average, and a compound carries its elements' errors in proportion.", "The states at the Fermi level are averaged over about 0.1 eV.", "A label such as La1 counts that element's sites, in the structure's order.", "The formation energy is relative to double hcp La, hcp Y (ferromagnetic in r²SCAN, unlike the real metal; the moments lower that metal by about 40 meV per Y atom) and tetragonal In.", "Our list of phases has no other structure of this formula, so none was compared."], "caution": "Some of these results are doubtful; see the notes after them.", "structure": {"cell": {"a": 5.314, "b": 9.106, "c": 16.004}, "sites": [["La", "4g", 0, 0.3309, 0], ["La", "4i", 0, 0, 0.1493], ["La", "8l", 0, 0.216, 0.3423], ["Y", "2b", 0, 0.5, 0.5], ["In", "4j", 0.5, 0, 0.3029]], "relaxed_in": "r²SCAN", "before_relaxation": {"source": "a calculated one from the Alexandria database", "space_group": "Immm", "cell": {"a": 5.315, "b": 9.176, "c": 15.671}, "sites": [["La", "4g", 0, 0.3304, 0], ["La", "4i", 0, 0, 0.1507], ["La", "8l", 0, 0.2147, 0.3411], ["Y", "2b", 0, 0.5, 0.5], ["In", "4j", 0.5, 0, 0.3018]]}}, "values": {"formation_energy_eV_per_atom": -0.199, "energy_above_hull_meV_per_atom": 86, "cohesive_energy_eV_per_atom": 3.87, "band_gap_eV": 0.0, "states_at_fermi_level_per_eV_per_atom": 1.12, "unenhanced_sommerfeld_coefficient_mJ_per_K2_per_mol_of_atoms": 2.64, "density_g_per_cm3": 6.13, "volume_Å3_per_atom": 35.2, "magnetic_order": "antiferromagnetic", "kind_of_order_is_decided_in_this_method": false, "net_moment_μB_per_formula_unit": 0.0, "dimensions_of_bonding": 3, "is_polar": false, "nearest_neighbours_Å": {"La–La": 3.08, "La–In": 3.37, "La–Y": 3.57}, "neighbours": {"La1": "7 La (1 at 3.08, 4 at 3.69 and 2 at 3.84 Å), 2 In at 3.51 Å and 2 Y at 4.02 Å", "La2": "2 Y at 3.57 Å, 2 In at 3.62 Å and 8 La (2 at 3.66, 4 at 3.71 and 2 at 3.84 Å) [cuboctahedron]", "La3": "3 In (2 at 3.37 and 1 at 3.48 Å), 1 Y at 3.61 Å and 8 La at 3.66 to 4.02 Å", "Y": "12 La (4 at 3.57, 4 at 3.61 and 4 at 4.02 Å) [cuboctahedron]", "In": "10 La at 3.37 to 3.62 Å"}, "lowest_mixture_of_other_formulas": [{"formula": "La3In", "space_group": "P6_3/mmc", "share_of_atoms": 0.727, "formation_energy_eV_per_atom": -0.392, "structure_is_by_analogy": true}, {"formula": "La", "share_of_atoms": 0.182}, {"formula": "Y", "share_of_atoms": 0.091}], "energy_above_that_mixture_meV_per_atom": 86, "lower_form_from_a_second_start": {"space_group": "Immm", "cell": {"a": 5.768, "b": 9.701, "c": 13.385}, "sites": [["La", "4g", 0, 0.3462, 0], ["La", "4i", 0, 0, 0.1377], ["La", "8l", 0, 0.1867, 0.3463], ["Y", "2b", 0, 0.5, 0.5], ["In", "4j", 0.5, 0, 0.2697]]}}, "notes_on_the_results": {"notes": ["A second start reached a lower form with another magnetic state, so the kind of order isn't decided.", "Started from a learned potential's guess instead, DFT relaxes the crystal into another form, with space group Immm and 34.04 Å³ per atom, which is 17 meV per atom lower, and which the energy above the hull doesn't count. That form has no moments.", "Neighbours in that form: La1 has 7 La (1 at 2.98, 4 at 3.56 and 2 at 3.83 Å) and 2 In at 3.43 Å. La2 has 9 La at 3.33 to 4.20 Å, 2 In at 3.38 Å and 2 Y at 3.42 Å. La3 has 9 La (4 at 3.33 to 3.62 and 5 at 4.06 to 4.20 Å), 3 In (1 at 3.41 and 2 at 3.56 Å) and 1 Y at 3.67 Å. Y has 8 La (4 at 3.42 and 4 at 3.67 Å) and 2 In at 3.61 Å. In has 10 La at 3.38 to 3.56 Å and 1 Y at 3.61 Å.", "The other values and the later notes are of the crystal, and not of that form.", "The La₃In in the mixture lies 6 meV per atom below a measured form, which is in space group Pm-3m (COD 1538828).", "The magnetic order is undecided, since the lowest states are too close to rank with confidence. DFT often gives a metal weak moments that the real one lacks, so this one's may not be real."]}, "run_times": {"relaxation_and_ground_state": ["The learned potential PET-MAD, first guess at the structure, which DFT may not use (11 atoms): 19 s on 4 vCPUs (AMD EPYC).", "r²SCAN single point, 12 runs (11 atoms): from 33 s (24 k-points, spin-polarised) to 2.2 min (96 k-points, spin-polarised, light settings) on 4 vCPUs (Intel Xeon), summing to 13 min.", "r²SCAN single point, 8 runs: from 11 s (11 atoms, 288 k-points) to 5.2 min (44 atoms, 40 k-points, spin-polarised, light settings) on 16 vCPUs, summing to 9.1 min.", "r²SCAN relaxation, 6 runs (spin-polarised): from 21 s (11 atoms, 45 k-points, 4 steps) to 5.3 min (11 atoms, 96 k-points, 6 steps) on 16 vCPUs, summing to 14 min.", "r²SCAN single point with band energies (22 atoms, 120 k-points, bands at 90 k-points, spin-polarised): 2.1 min on 16 vCPUs (AMD EPYC).", "Together these used 7.6 vCPU-hours."]}}